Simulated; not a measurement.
{"formula": "Li2BeSiO4", "space_group": "C222_1", "property": "second-order optical susceptibility", "method": {"name": "r²SCAN perturbation theory to third order, for the electrons at low frequency with the ions held", "program": "The DFT code, with our own scripts for the figures over directions", "known_error": "In our tests on 17 crystals with gaps over 1.5 eV in r²SCAN, a main entry was typically 15% from the one measured with infrared light and at worst 3 times it, in NaNO₂, and small entries were far rougher."}, "notes": ["The response has local fields but no excitons, and keeps r²SCAN's own gap, which is about 6.6 eV on its k-mesh, though a mesh can miss the band edges.", "d is half of χ⁽²⁾, in Voigt's notation with x, y and z along a, b and c. Symmetry, and Kleinman's at low frequency, gives the entries that aren't listed, and all change sign in the inverted crystal.", "A powder's d is Kurtz and Perry's root mean square over orientations, which ignores phase matching. The largest d is a size, without its sign.", "Miller's ratio is the powder's d over the cube of the mean linear susceptibility.", "The remaining notes are on the crystal's structure and ground state.", "A real form can lie above another if it is made at high pressure or temperature. DFT can also misrank two forms, as r²SCAN puts rutile above anatase, and hcp Co above bcc.", "The gap in r²SCAN is typically 20 to 30% too narrow, by our tests."], "structure": {"cell": {"a": 6.842, "b": 6.903, "c": 6.091}, "sites": [["Li", "4a", 0.1819, 0, 0], ["Li", "4b", 0, 0.3035, 0.25], ["Be", "4a", 0.8193, 0, 0], ["Si", "4b", 0, 0.68, 0.25], ["O", "8c", 0.0307, 0.1861, 0.5332], ["O", "8c", 0.1868, 0.466, 0.7808]], "relaxed_in": "r²SCAN", "starting_structure": "a calculated one from the Materials Project"}, "values": {"powder_d_pm_per_V": 0.08, "largest_d_with_pump_and_harmonic_polarised_alike_pm_per_V": 0.11, "light_polarised_for_that_d": "at θ = 55° from z and φ = 45° from x", "d_pm_per_V": {"d14": 0.1}, "refractive_indices_for_light_polarised": {"along a": 1.624, "along b": 1.632, "along c": 1.611}, "miller_ratio_pm_per_V": 0.019}, "measured": ["Measured on Li2BeSiO4 (liberite, Pc): refractive index 1.622 (at 589 nm, least principal value).", "Measured on Li2BeSiO4 (liberite, Pc): refractive index 1.638 (at 589 nm, greatest principal value).", "Measured on Li2BeSiO4 (Pc): refractive index 1.633 (at 589 nm, greatest principal value)."], "ground_state": {"method": "r²SCAN", "program": "dft", "energy_above_hull_meV_per_atom": 7, "magnetic_order": "none"}, "notes_on_the_results": {"notes": ["The remaining notes are on the crystal's structure and ground state.", "The crystal lies 7 meV per atom above another structure of this formula, one from the Materials Project in space group Pc."]}, "run_times": {"this_property": ["r²SCAN DFPT Raman tensors and χ⁽²⁾ with their ground state (16 atoms, 48 k-points, 100-point k-mesh for the density and further k-points of its own for the field's response): 14 s on 16 vCPUs (AMD EPYC)."]}}